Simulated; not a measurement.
{"formula": "FeO", "space_group": "C2/m", "property": "the thermal expansion, the Grüneisen parameter, and the volume and bulk modulus when warm", "method": {"name": "quasi-harmonic phonons, starting from the crystal as relaxed in r²SCAN+U (U = 2.5 eV on Fe)", "program": "The DFT code; the learned potential PET-OMat", "settings": {"functional": "r2SCAN+U", "axes": false}, "run_in": "r²SCAN+U", "by_quantity": ["bulk modulus: r²SCAN+U, Reuss's bound at 300 K", "Grüneisen parameter: r²SCAN+U, quasi-harmonic to first order, at 300 K", "heat capacity: r²SCAN+U, quasi-harmonic to first order, at constant pressure, with the electrons' part, if any, at 300 K", "linear thermal expansion: r²SCAN+U, quasi-harmonic to first order, at 300 K; a mean over directions", "mean linear thermal expansion: r²SCAN+U, quasi-harmonic to first order; a mean over directions"], "in_general": "Phonons at a few wavevectors are calculated with the crystal pulled and pushed, after relaxing it in the chosen functional. Grüneisen's relation gives the expansion, at the volume of 0 K. Further anharmonicity and magnetic disorder are left out. For 50 simple crystals at 300 K, PBEsol and r²SCAN were typically 5–10% off measurement, and one time in ten a quarter off (Adachi, 2009; Corruccini and Gniewek, 1961; others). The DFT code gives the forces and stresses. Our own scripts take the compliance and the phonons by finite differences, and sum over the modes. Learned potentials, on structures that they relaxed, usually guide the choice of wavevectors and swelling.", "caveats": ["Learned potentials only chose its wavevectors and screened its stability.", "Here the full approximation takes each frequency as a straight line in the strain. In our test on seven cubic crystals, a fifth to a third of its rise over the first-order value came from that simplification.", "This first-order formula was chosen here over the full quasi-harmonic one because it matched measured expansions better, and this crystal may have been among those compared.", "Real wüstite lacks some of its Fe. This is ideal FeO, starting from the slightly rhombohedral cell that was measured at 10 K."]}, "values": {"mean_linear_thermal_expansion_at_300_K_by_r²SCAN+U_in_10⁻⁶/K": 11.6, "mean_linear_thermal_expansion_from_300_to_1000_K_by_r²SCAN+U_in_10⁻⁶/K": 12.6, "mean_Grüneisen_parameter_at_300_K_by_r²SCAN+U": 1.45, "thermal_pressure_coefficient_at_300_K_by_r²SCAN+U_in_MPa/K": 4.88, "Reuss_bulk_modulus_at_300_K_by_r²SCAN+U_in_GPa": "136.8 (and 143.3 at 0 K without vibrations)", "heat_capacity_at_constant_pressure_at_300_K_by_r²SCAN+U_in_J/(K·mol_of_atoms)": 21.4, "volume_at_300_K_with_vibrations_by_r²SCAN+U_in_Å³_per_atom": "10.52 (and 10.38 without them)", "mean_linear_thermal_expansion_at_300_K_in_the_full_quasi-harmonic_approximation_by_r²SCAN+U_in_10⁻⁶/K": 12.5, "share_of_the_positive_part_of_the_expansion_at_300_K_that_modes_with_a_negative_Grüneisen_parameter_cancel_by_r²SCAN+U_in_%": 3}, "structure": {"cell": {"a": 5.113, "b": 3.202, "c": 3.185, "beta": 127.23}, "sites": [["Fe", "2a", 0, 0, 0], ["O", "2d", 0, 0.5, 0.5]], "relaxed_in": "r²SCAN+U (U = 2.5 eV on Fe)", "starting_structure": "a measured one from the Crystallography Open Database"}, "notes_on_the_results": {"notes": ["Thermal expansion, quasi-harmonic to first order, in the DFT code with r²SCAN+U. The phonons are frozen waves at 10 special wavevectors, in supercells of up to 12 atoms, with the crystal pulled and pushed by up to 0.8%. As a check, a set that samples the zone more coarsely (7 special wavevectors, in supercells of up to 16 atoms) gives a mean coefficient of 11.1 × 10⁻⁶/K and a mean Grüneisen parameter of 1.40. Both sets were chosen by the learned potential PET-OMat, which gives 11.9 × 10⁻⁶/K for the mean coefficient, on a structure that the potential relaxed and DFT didn't.", "At 300 K the mean linear coefficient is 11.6 × 10⁻⁶/K. The mean coefficient is 5.4 at 100 K, 10.1 at 200 K, 12.2 at 400 K, 12.5 at 500 K, 12.8 at 700 K, 12.9 at 1000 K and 13.0 at 1300 K, and averages 12.6 from 300 to 1000 K. The modes and the stiffness are kept as at 0 K, so a real crystal's coefficient usually rises further when hot.", "At 300 K the coefficient is the mean Grüneisen parameter, 1.45, times the heat capacity, 3.36 J/(K cm³), over three times the bulk modulus, 139.9 GPa by Reuss's bound, all at the volume that zero-point motion gives at 0 K. The first two multiply to the thermal pressure coefficient, by which the pressure rises at fixed volume: 4.88 MPa/K. The full quasi-harmonic approximation, which lets the crystal soften as it swells, gives 12.5 × 10⁻⁶/K, and in insulators tends to overshoot. Here the full approximation takes each frequency as a straight line in the strain. In our test on seven cubic crystals, a fifth to a third of its rise over the first-order value came from that simplification.", "The lowest third of the modes, at 149 cm⁻¹ on average and with 93% of their kinetic energy on Fe, have a Grüneisen parameter of 1.15, and add 3.5 × 10⁻⁶/K to the mean coefficient. For the middle third (255 cm⁻¹ on average, 50% on O, which may mix unlike modes) those are 2.09 and 5.8, and for the highest (436 cm⁻¹, 92% on O) 1.07 and 2.4. In the coarser set of wavevectors the parameters differ from these by up to 0.15, and the frequencies by up to 2%. Modes with a negative Grüneisen parameter cancel 3% of what the rest adds. In the coarser set that share is 6%.", "Zero-point motion changes the static crystal's volume by +0.68%, and warming to 300 K by a further +0.63%, which makes 10.52 Å³ per atom. That takes the bulk modulus from the static crystal's 143.3 GPa to 136.8. The heat capacity at 300 K is 21.1 J/(K·mol of atoms) at constant volume, and 21.4 at constant pressure.", "The calculated modes' frequencies follow, in cm⁻¹ at the volume of 0 K, with each one's Grüneisen parameter under an even pressure in brackets. At q = (0, 1/3, 1/6), which stands for 14.8% of the zone: 108 (−0.11), 128 (0.77), 220 (2.13), 236 (4.60), 359 (1.18), 522 (−0.17). At q = (0, 1/3, 1/2), which stands for 7.4% of the zone: 172 (1.08), 185 (2.25), 283 (0.03), 306 (3.02), 306 (2.99), 509 (−0.73). At q = (2/3, 1/3, −1/2), which stands for 14.8% of the zone: 138 (1.41), 193 (0.71), 224 (1.92), 257 (4.40), 361 (1.66), 507 (−0.07). At q = (1/3, 2/3, −1/6), which stands for 14.8% of the zone: 156 (1.82), 201 (1.18), 243 (0.65), 307 (2.40), 352 (1.89), 530 (−0.04). At q = (2/3, 1/3, −1/6), which stands for 14.8% of the zone: 157 (2.57), 163 (1.41), 243 (0.99), 287 (3.36), 298 (0.16), 545 (−0.12). At q = (1/3, 0, −1/6), which stands for 7.4% of the zone: 68 (−1.40), 68 (0.66), 148 (0.70), 233 (4.18), 290 (2.70), 582 (−0.07). At q = (1/3, 0, −1/2), which stands for 7.4% of the zone: 145 (0.43), 156 (2.86), 260 (1.56), 273 (2.70), 365 (1.24), 522 (0.00). At q = (1/3, 0, 1/6), which stands for 7.4% of the zone: 137 (0.47), 138 (0.96), 280 (1.60), 288 (3.60), 293 (1.94), 572 (−0.20). At q = (1, 0, 1/2), which stands for 3.7% of the zone: 149 (2.65), 163 (2.23), 228 (−0.39), 240 (1.11), 314 (0.30), 548 (0.34). At q = (1, 0, −1/6), which stands for 7.4% of the zone: 167 (0.76), 185 (1.60), 241 (0.12), 330 (2.24), 342 (2.10), 551 (0.10). Here q is in the reciprocal axes of the conventional cell.", "In DFT the crystal is stable at the wavevectors that were calculated, near the volume that zero-point motion gives it, and hasn't been tested elsewhere. It is stable throughout the zone in the learned potential PET-OMat, on a structure that the potential relaxed and DFT didn't. Left out are defects, melting and other changes of phase, and any anharmonicity beyond the modes' shift with strain. The spins keep their order at 0 K, so what its loss does to the volume, which makes Invar and other magnets shrink, is left out too."]}, "run_times": {"this_calculation": ["The learned potential PET-OMat, relaxation, and quasi-harmonic phonons in supercells (2-atom unit cell): 23 s on 4 vCPUs (AMD EPYC).", "r²SCAN+U single point, 16 runs (4 atoms, 500 k-points, spin-polarised): 10 to 82 s each on 4 vCPUs, summing to 12 min.", "r²SCAN+U single point, 74 runs (spin-polarised): from 50 s (16 atoms, 144 k-points) to 4.9 min (12 atoms, 210 k-points) on 16 vCPUs, summing to 2.3 h.", "Together these used 38 vCPU-hours."]}}